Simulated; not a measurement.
{"formula": "GeO2", "space_group": "P6_322", "property": "orbital make-up of the electronic states", "method": {"name": "r²SCAN, with Löwdin's projections of the states", "program": "our DFT code", "known_error": "In our tests on 61 crystals, our DFT code and VASP agreed within 0.05 eV on a centre and 1 point on a share nine times in ten, but another choice of orbitals often changes a share by 10 to 60% of itself, and typically moves a centre by 0.1 eV, or by 0.3 for an early metal's d and 0.7 for a metal's p."}, "notes": ["Our DFT code projects the states on free atoms' orbitals, made orthogonal by Löwdin's method, and our own script averages over energy, so counts and shares are approximate.", "A shell's centre is the mean energy of the middle 80% of its filled states, over all its element's atoms, and its marks are the means around their 10% and 90% points. Its count includes its share of the bonds, so a formally empty shell has one too.", "What a shell has below the lowest energy that is counted, as in the 2s bands of N, O and F, is left out, so its count can be short.", "Energies are from the valence-band top, and states are counted down to −12 eV, or −17 for Ge 4s. A shell may have gaps between its marks, so its centre is a mean and needn't be a level. Weight in a distant band can pull a mark far out, and the centre too.", "The shares of the highest filled and the lowest empty state are means over any states that are degenerate with them. Those within 0.3 eV can differ, since a flatter band nearby can outweigh that state.", "The rest of the states lies in shells that aren't named, such as most elements' outer s, or in no orbital, as between the atoms.", "The remaining notes are on the crystal's structure and ground state.", "The gap in r²SCAN is typically 20 to 30% too narrow, by our tests."], "values": {"filled_shells": {"Ge 4s": {"electrons_per_atom": 0.5, "centre_eV": -7.55, "lower_mark_eV": -8.9, "upper_mark_eV": -4.7}, "Ge 4p": {"electrons_per_atom": 0.9, "centre_eV": -3.93, "lower_mark_eV": -6.3, "upper_mark_eV": -1.5}, "O 2p": {"electrons_per_atom": 5.1, "centre_eV": -2.02, "lower_mark_eV": -6.1, "upper_mark_eV": -0.4}}, "shares_within_0.3_eV_of_the_valence_band_top_percent": {"O 2p": 99, "the rest": 1}, "shares_within_0.3_eV_of_the_conduction_band_bottom_percent": {"Ge 4s": 59, "O 2p": 15, "Ge 4p": 3, "the rest": 23}, "shares_of_the_highest_filled_state_percent": {"O 2p": 99, "the rest": 1}, "shares_of_the_lowest_empty_state_percent": {"Ge 4s": 62, "O 2p": 14, "the rest": 24}}, "structure": {"cell": {"a": 5.139, "c": 9.193}, "sites": [["Ge", "4f", "1/3", "2/3", 0.0632], ["O", "2c", "1/3", "2/3", 0.25], ["O", "6g", 0.3636, 0, 0]], "relaxed_in": "r²SCAN", "starting_structure": "a calculated one from the Alexandria database"}, "ground_state": {"method": "r²SCAN", "program": "our DFT code", "energy_above_hull_meV_per_atom": 114, "magnetic_order": "none"}, "notes_on_the_results": {"notes": ["The remaining notes are on the crystal's structure and ground state.", "The crystal lies 114 meV per atom above another structure of this formula, one from the Materials Project in space group P4_2/mnm."]}, "run_times": {"this_property": ["Our DFT code, r²SCAN single point with density of states (12 atoms, 108 k-points, 1,014-point k-mesh for the density of states): 20 s on 16 vCPUs (Intel Xeon)."]}}